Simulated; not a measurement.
{"series": "recombinative desorption, as the site changes (reaction: Br* + H* → HBr(g); crystal: Ge; face: (001)-2×1; cover of the other sites: none)", "what_changes": "the site", "about": "These values are gathered from the members' own records, and the series may have further members that aren't given here. A pair of members is compared in the methods that have both. The methods disagree on it if two put it in opposite orders, each by more than any stated margin, and it's otherwise too close to tell if one is within that margin. Signs are counted likewise. A percentage is null where the mean size is within the margin. Agreement between methods doesn't show that they're right.", "quantities": [{"quantity": "the largest rise on the whole way from the reactants to the products, any desorption included, in eV", "methods_and_checks": ["Plane-wave PAW DFT on slabs in the DFT code, with no zero-point terms. A learned potential proposed the structures, r²SCAN+rVV10 converged them, and any other method is a single point on those. This sort of step missed our check against measurements. Against 6 measured barriers to the desorption of H₂ from Si, Ge and diamond, and of HCl and HBr from Ge, with zero-point terms added and the lowest of our mechanisms for each, r²SCAN+rVV10 was off by 0.33 eV on average (15% of their mean size), and too high in 4. On the same structures the error was 0.34 eV (15%) in HSE06-D3(BJ), 0.43 eV (19%) in rev-vdW-DF2, 0.49 eV (21%) in RPBE. Of 8 differences over 0.3 eV between those cases, r²SCAN+rVV10 had the right sign in 8, and was off by 0.63 eV (39%) on average. Most of the references rest on desorption peaks with an assumed prefactor, and are uncertain by about 15%. The largest misses, on diamond, are each for one mechanism. RPBE has no dispersion term, so can put a state that dispersion binds, as it does a large adsorbed molecule, far too high. The methods' agreement is therefore also counted without it."], "members": [{"member": "at facing atoms of two dimer rows (Ge–Br and Ge–H)", "note": "No saddle was found.", "r²SCAN+rVV10": 1.83, "HSE06-D3(BJ)": 1.79, "rev-vdW-DF2": 1.51, "RPBE": 1.15}, {"member": "at neighbouring atoms of two dimers in one row (Ge–Br and Ge–H)", "note": "No saddle was found.", "r²SCAN+rVV10": 1.97, "HSE06-D3(BJ)": 1.94, "rev-vdW-DF2": 1.64, "RPBE": 1.29}, {"member": "at the two atoms of one dimer (Ge–Br and Ge–H)", "note": "No saddle was found.", "r²SCAN+rVV10": 2.11, "HSE06-D3(BJ)": 2.1, "rev-vdW-DF2": 1.74, "RPBE": 1.44}], "agreement": {"margin": 0.03, "all methods but RPBE": {"on_each_member's_sign": {"agree": 3, "disagree": 0}, "on_each_pair's_order": {"agree": 3, "disagree": 0}}, "all methods": {"on_each_member's_sign": {"agree": 3, "disagree": 0}, "on_each_pair's_order": {"agree": 3, "disagree": 0}}, "HSE06-D3(BJ) against r²SCAN+rVV10": {"on_each_member's_sign": {"agree": 3, "disagree": 0}, "on_each_pair's_order": {"agree": 3, "disagree": 0}, "mean_difference": -0.0267, "mean_absolute_difference_as_percent_of_the_mean_size": 1.4, "mean_absolute_difference_in_changes_between_members_as_percent_of_their_mean_size": 10.7}, "rev-vdW-DF2 against r²SCAN+rVV10": {"on_each_member's_sign": {"agree": 3, "disagree": 0}, "on_each_pair's_order": {"agree": 3, "disagree": 0}, "mean_difference": -0.34, "mean_absolute_difference_as_percent_of_the_mean_size": 17.3, "mean_absolute_difference_in_changes_between_members_as_percent_of_their_mean_size": 17.9}, "RPBE against r²SCAN+rVV10": {"on_each_member's_sign": {"agree": 3, "disagree": 0}, "on_each_pair's_order": {"agree": 3, "disagree": 0}, "mean_difference": -0.677, "mean_absolute_difference_as_percent_of_the_mean_size": 34.3, "mean_absolute_difference_in_changes_between_members_as_percent_of_their_mean_size": 3.6}}}, {"quantity": "the reaction energy, in eV", "methods_and_checks": ["Plane-wave PAW DFT on slabs in the DFT code, with no zero-point terms. A learned potential proposed the structures, r²SCAN+rVV10 converged them, and any other method is a single point on those. This sort of step missed our check against measurements. Against 6 measured barriers to the desorption of H₂ from Si, Ge and diamond, and of HCl and HBr from Ge, with zero-point terms added and the lowest of our mechanisms for each, r²SCAN+rVV10 was off by 0.33 eV on average (15% of their mean size), and too high in 4. On the same structures the error was 0.34 eV (15%) in HSE06-D3(BJ), 0.43 eV (19%) in rev-vdW-DF2, 0.49 eV (21%) in RPBE. Of 8 differences over 0.3 eV between those cases, r²SCAN+rVV10 had the right sign in 8, and was off by 0.63 eV (39%) on average. Most of the references rest on desorption peaks with an assumed prefactor, and are uncertain by about 15%. The largest misses, on diamond, are each for one mechanism. RPBE has no dispersion term, so can put a state that dispersion binds, as it does a large adsorbed molecule, far too high. The methods' agreement is therefore also counted without it."], "members": [{"member": "at facing atoms of two dimer rows (Ge–Br and Ge–H)", "r²SCAN+rVV10": 1.83, "HSE06-D3(BJ)": 1.79, "rev-vdW-DF2": 1.51, "RPBE": 1.15}, {"member": "at neighbouring atoms of two dimers in one row (Ge–Br and Ge–H)", "r²SCAN+rVV10": 1.97, "HSE06-D3(BJ)": 1.94, "rev-vdW-DF2": 1.64, "RPBE": 1.29}, {"member": "at the two atoms of one dimer (Ge–Br and Ge–H)", "r²SCAN+rVV10": 2.11, "HSE06-D3(BJ)": 2.1, "rev-vdW-DF2": 1.74, "RPBE": 1.44}], "agreement": {"margin": 0.03, "all methods but RPBE": {"on_each_member's_sign": {"agree": 3, "disagree": 0}, "on_each_pair's_order": {"agree": 3, "disagree": 0}}, "all methods": {"on_each_member's_sign": {"agree": 3, "disagree": 0}, "on_each_pair's_order": {"agree": 3, "disagree": 0}}, "HSE06-D3(BJ) against r²SCAN+rVV10": {"on_each_member's_sign": {"agree": 3, "disagree": 0}, "on_each_pair's_order": {"agree": 3, "disagree": 0}, "mean_difference": -0.0267, "mean_absolute_difference_as_percent_of_the_mean_size": 1.4, "mean_absolute_difference_in_changes_between_members_as_percent_of_their_mean_size": 10.7}, "rev-vdW-DF2 against r²SCAN+rVV10": {"on_each_member's_sign": {"agree": 3, "disagree": 0}, "on_each_pair's_order": {"agree": 3, "disagree": 0}, "mean_difference": -0.34, "mean_absolute_difference_as_percent_of_the_mean_size": 17.3, "mean_absolute_difference_in_changes_between_members_as_percent_of_their_mean_size": 17.9}, "RPBE against r²SCAN+rVV10": {"on_each_member's_sign": {"agree": 3, "disagree": 0}, "on_each_pair's_order": {"agree": 3, "disagree": 0}, "mean_difference": -0.677, "mean_absolute_difference_as_percent_of_the_mean_size": 34.3, "mean_absolute_difference_in_changes_between_members_as_percent_of_their_mean_size": 3.6}}}]}